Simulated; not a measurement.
{"subject": "Segregation of B as an interstitial to the (103)[010] symmetric tilt boundary of MoSi2 (C11b)", "series": ["Guests as interstitials at the (103)[010] symmetric tilt boundary of MoSi2 (C11b), in which the guest changes", "B as an interstitial at the grain boundaries of MoSi2 (C11b), in which the boundary changes"], "method": "Plane-wave PAW r²SCAN, at a cutoff of 450 eV, with no spin–orbit coupling, zero-point energy or entropy. The periodic cell has 180 sites and one guest for every 0.99 nm² of the boundary, 10.1 Å from its images. Its size is fixed, and its second boundary, whose atoms are held, is 12.1 Å away. The learned potential PET-MAD proposed forms at the boundary from 66 starts. r²SCAN relaxed 5 of those forms, mostly the likeliest to be lowest. The perfect crystal, in a cell of 81 sites, was searched likewise. Throughout, the perfect crystal included, the guest is an added atom. It may prefer another sort of site, which isn't compared here. A guest beside a vacancy wasn't tried, and a large one may lie lower there. Relaxations ran to 0.015 eV/Å, looser than the program's default, on 4 k-points with a Gaussian smearing of 0.25 eV. Each energy is a single point on 24 k-points, at a smearing of 0.15 eV, with a search for lower electronic states, extrapolated to no smearing. In those the program solves a few k-points and interpolates to the rest, which isn't its default, and the search's trials take a coarser mesh. The other cells' meshes are about as dense. The other methods are such single points on r²SCAN's lowest structures, scaled to their own volume of MoSi2: PBEsol (300 eV, lengths × 0.9978) and RPBE (300 eV, lengths × 1.0101). Neighbours are an element's atoms up to 1.25 times as far as its nearest. A segregation energy is a form's energy less that of the guest's lowest form in the perfect crystal, so a negative one means that the boundary binds it. The perfect crystal's lowest form was also relaxed in r²SCAN in a cell of 432 sites. That changes its lowest energy by -0.38 eV in r²SCAN, -0.33 eV in PBEsol and -0.31 eV in RPBE, and the segregation energies count from there. Whether the guest would dissolve or precipitate isn't tested.", "known_errors": "In our tests on 6 cases in conducting compounds, twice the area moved the lowest segregation energy by 0.03 eV on average (3% of the mean size, and at most 0.05 eV), and the change in the work of separation by 0.02 eV on average (2% of the mean size, and at most 0.03 eV). Harder searches on other potentials found a form over 0.05 eV lower, in the bulk or at the boundary, in 1 of 20 random cases, and on the faces in 1 of 20. The wider cells were of NiAl, RuAl and TiN, the searches were in those, ZrN and TaN, and neither had a silicide or an antisite. An added guest in a conducting compound has many forms. In MoSi2 and WSi2 a defect's energy can converge slowly with the cell's size. So a weak binding's sign may differ at a lower coverage. ", "lab_check": "Too few measurements could be compared to pass or fail our segregation energies in conducting compounds. Against the only one, a loosely measured free energy in NiAl, r²SCAN bound the guest too strongly, by 438% of the measured size.", "clean_boundary": {"method": "r²SCAN", "crystal": "C11b", "disorientation_deg": 78.4, "energy_J_m2": 0.788, "excess_volume_A": -0.0, "work_of_separation_J_m2": 4.03, "roomiest_hole_radius_A": 1.75, "roomiest_hole_radius_in_the_bulk_A": 1.73, "repeat_in_coincidence_cells": 1, "found_by": "A search of 3,470 trials on interatomic potentials, ranked by the learned PET-MAD, varied the grains' slide, the boundary's number of atoms and its repeat, at the crystal's composition. r²SCAN relaxed the lowest candidates, and this is the lowest of those that ended soundly, or the simplest that ties with it."}, "in_the_perfect_crystal": [{"form": "interstitial", "r²SCAN": {"nearest_site_of_the_clean_cell_A": 1.73, "guest_to_neighbours_A": {"Si": [1.99, 1.99, 1.99, 1.99], "Mo": [2.49, 2.49, 2.49, 2.49]}, "guest_Voronoi_volume_A3": 8.9, "largest_move_of_the_host_A": 0.26, "guest_Bader_charge_e": -2.36}}], "at_the_boundary": [{"form": "interstitial, on the plane", "such_places_per_nm2": 5.04, "r²SCAN": {"nearest_site_of_the_clean_cell_A": 1.64, "guest_to_neighbours_A": {"Si": [1.91, 1.91, 1.96], "Mo": [2.17, 2.17, 2.29]}, "guest_Voronoi_volume_A3": 8.8, "largest_move_of_the_host_A": 0.28, "guest_Bader_charge_e": -2.34, "segregation_energy_eV": -0.52}}, {"form": "interstitial, 0.8 Å from the plane", "such_places_per_nm2": 10.09, "r²SCAN": {"nearest_site_of_the_clean_cell_A": 1.45, "guest_to_neighbours_A": {"Si": [1.88, 1.97, 2.0, 2.0], "Mo": [2.36, 2.36, 2.55]}, "guest_Voronoi_volume_A3": 8.7, "largest_move_of_the_host_A": 0.43, "guest_Bader_charge_e": -2.54, "segregation_energy_eV": -0.43}}, {"form": "interstitial, 2.5 Å from the plane", "such_places_per_nm2": 10.09, "r²SCAN": {"nearest_site_of_the_clean_cell_A": 1.7, "guest_to_neighbours_A": {"Si": [1.99, 1.99, 2.0, 2.0], "Mo": [2.45, 2.46, 2.5, 2.5]}, "guest_Voronoi_volume_A3": 8.9, "largest_move_of_the_host_A": 0.31, "guest_Bader_charge_e": -2.34, "segregation_energy_eV": 0.19}}, {"form": "interstitial, 3.5 Å from the plane", "such_places_per_nm2": 10.09, "r²SCAN": {"nearest_site_of_the_clean_cell_A": 1.69, "guest_to_neighbours_A": {"Si": [1.99, 1.99, 1.99, 2.0], "Mo": [2.46, 2.46, 2.48, 2.48]}, "guest_Voronoi_volume_A3": 8.8, "largest_move_of_the_host_A": 0.3, "guest_Bader_charge_e": -2.35, "segregation_energy_eV": 0.22}}, {"form": "interstitial, 1.6 Å from the plane", "such_places_per_nm2": 10.09, "r²SCAN": {"nearest_site_of_the_clean_cell_A": 1.67, "guest_to_neighbours_A": {"Si": [1.98, 1.98, 2.0, 2.0], "Mo": [2.44, 2.45, 2.51, 2.51]}, "guest_Voronoi_volume_A3": 8.8, "largest_move_of_the_host_A": 0.31, "guest_Bader_charge_e": -2.32, "segregation_energy_eV": 0.39}}], "lowest_form": {"segregation_energy_eV": {"r²SCAN": -0.52, "PBEsol": -0.56, "RPBE": -0.65}, "agreement": "The methods agree on the sign. In r²SCAN, PBEsol and RPBE the boundary binds the guest. They span 0.13 eV, or 20% of the largest."}, "cohesion": {"method": "The cell is parted at the weakest cut that was found for the clean boundary (others may be as weak) by 13 Å of vacuum, with a dipole correction, and relaxed. The change in the work of separation is the guest's energy on the faces less that in its lowest form at the boundary (Rice and Wang's measure), so a positive one strengthens it and a negative one embrittles it. This is ideal brittle parting, with no plasticity, and it matters only as far as the guest gathers there. r²SCAN relaxed 3 of the potential's forms on the faces.", "lab_check": "Too few measurements could be compared to pass or fail our changes to cohesion in conducting compounds. r²SCAN had the right sign for 0 of 2 guests that mechanical tests find to strengthen NiAl's boundaries, or for 2 of 2 with the guest left where the cut finds it. No other compound was checked.", "with_the_guest_in_its_lowest_form_on_or_just_under_either_face": {"form": "added, 0.4 Å beneath the outermost plane of a face that ends in Mo and Si, though open to the vacuum", "r²SCAN": {"guest_to_neighbours_A": {"Si": [1.98, 2.04, 2.08, 2.08], "Mo": [2.4, 2.52, 2.52]}, "largest_move_of_the_host_A": 0.41, "guest_Bader_charge_e": -1.99, "change_in_work_function_eV": -0.1, "segregation_energy_eV": -2.2}, "change_in_work_of_separation_eV_per_guest": {"r²SCAN": -1.68, "PBEsol": -1.55, "RPBE": -1.48}, "at_this_coverage": {"r²SCAN": {"J_m2": -0.27, "percent_of_the_clean_work": -6.7}}, "agreement": "The methods agree on the sign. In r²SCAN, PBEsol and RPBE it lowers the work of separation of the boundary. They span 0.20 eV, or 12% of the largest.", "on_another_form": "In PBEsol and RPBE the change is that of another of r²SCAN's forms there, which lies lower in those methods."}, "with_the_guest_left_where_that_cut_finds_it": {"form": "added, 0.3 Å beyond the outermost plane of a face that ends in Mo and Si", "r²SCAN": {"guest_to_neighbours_A": {"Si": [1.94, 1.95, 1.95], "Mo": [2.35, 2.35]}, "largest_move_of_the_host_A": 0.36, "guest_Bader_charge_e": -2.16, "change_in_work_function_eV": 0.03, "segregation_energy_eV": -2.19}, "change_in_work_of_separation_eV_per_guest": {"r²SCAN": -1.67, "PBEsol": -1.55, "RPBE": -1.48}, "at_this_coverage": {"r²SCAN": {"J_m2": -0.27, "percent_of_the_clean_work": -6.7}}, "agreement": "The methods agree on the sign. In r²SCAN, PBEsol and RPBE it lowers the work of this parting, which isn't the easiest. They span 0.19 eV, or 11% of the largest."}}, "structure": {"about": "The lowest form at the boundary, relaxed in r²SCAN, in Å, from the guest outwards. The boundary is normal to z.", "cell": [[8.004, 6.192, 0.0], [-8.004, 6.192, 0.0], [0.0, 0.0, 24.246]], "atoms": "B 0.00 0.00 0.00; Si 1.88 -0.33 0.00; Si -1.88 -0.33 0.00; Si 0.00 1.96 0.00; Mo 0.00 0.14 -2.17; Mo 0.00 0.14 2.17; Mo 0.00 -2.29 0.00; Si 1.62 -1.91 -2.06; Si -1.62 -1.91 2.06; Si 1.62 -1.91 2.06; Si -1.62 -1.91 -2.06; Si 1.61 2.18 -2.07; Si -1.61 2.19 2.07; Si 1.61 2.18 2.07; Si -1.61 2.18 -2.07; Si 3.20 1.81 0.00; Si -3.20 1.81 0.00; Mo -3.22 0.13 2.06; Mo 3.22 0.13 -2.06; Mo 3.22 0.13 2.06; Mo -3.22 0.13 -2.06; Mo 3.22 -2.36 0.00; Mo -3.22 -2.36 0.00; Mo 1.60 3.83 0.00; Mo -1.60 3.83 0.00; Si 0.00 -1.53 4.11; Si 0.00 -1.53 -4.11; Si -1.61 0.55 4.08; Si 1.61 0.55 -4.08; Si 1.61 0.55 4.08; Si -1.61 0.55 -4.08; Si 0.00 -4.00 2.02; Si 0.00 -4.00 -2.02; Si 1.60 -4.36 0.00; Si -1.60 -4.36 0.00; Si 0.00 4.28 -2.04; Si 0.00 4.28 2.04; Si 4.82 -0.33 0.00; Si -4.82 -0.33 0.00; Mo 0.00 2.61 -4.07; Mo 0.00 2.61 4.07; Si 3.21 -1.53 -4.08; Si -3.21 -1.53 4.08; Si 3.21 -1.53 4.08; Si -3.21 -1.53 -4.08; Si 4.81 -1.92 -2.04; Si -4.81 -1.92 2.04; Si 4.81 -1.92 2.04; Si -4.82 -1.92 -2.04; Mo 1.60 -3.58 -4.05; Mo -1.60 -3.58 4.05; Mo 1.60 -3.58 4.05; Mo -1.60 -3.58 -4.05; Si 4.80 2.19 -2.04; Si -4.80 2.19 2.04; Si 4.81 2.19 2.04; Si -4.81 2.19 -2.04; Mo 3.20 2.60 -4.06; Mo -3.21 2.60 4.06; Mo 3.21 2.60 4.06; Mo -3.21 2.60 -4.06; Si 0.00 5.87 0.00; Si 0.00 0.95 -6.10; Si 0.00 0.95 6.10; Si -4.82 0.56 4.06; Si 4.82 0.56 -4.06; Si 4.82 0.56 4.06; Si -4.82 0.56 -4.06; Si 1.59 4.66 -4.07; Si -1.60 4.66 4.07; Si 1.60 4.66 4.07; Si -1.60 4.66 -4.07; Mo -1.61 -1.10 6.09; Mo 1.61 -1.10 -6.09; Mo 1.61 -1.10 6.09; Mo -1.61 -1.10 -6.09; Mo -6.41 0.13 2.03; Mo 6.41 0.13 -2.03; Mo -6.41 0.13 -2.03; Mo 6.41 0.13 2.03; Si 0.00 -3.16 -6.07; Si 0.00 -3.16 6.07; Si 0.00 -5.63 -4.05; Si 0.00 -5.63 4.05; Si 3.20 0.95 -6.10; Si -3.20 0.95 6.10; Si 3.21 0.95 6.10; Si -3.21 0.95 -6.10; Si 1.60 3.03 -6.07; Si -1.60 3.03 6.07; Si 1.60 3.03 6.07; Si -1.60 3.03 -6.07; Si 3.20 -3.16 -6.07; Si -3.20 -3.16 6.07; Si 3.20 -3.16 6.07; Si -3.20 -3.16 -6.07; Mo 4.80 -1.10 -6.08; Mo -4.80 -1.10 6.08; Mo 4.81 -1.10 6.08; Mo -4.81 -1.10 -6.08; Mo 0.00 5.09 6.08; Mo 0.00 5.09 -6.08; Si 0.00 -0.68 8.09; Si 0.00 -0.68 -8.09; Mo 1.60 1.38 -8.10; Mo -1.60 1.38 8.10; Mo -1.61 1.38 -8.10; Mo 1.61 1.38 8.10; Si -1.60 -2.76 8.11; Si 1.60 -2.76 -8.11; Si 1.60 -2.76 8.11; Si -1.60 -2.76 -8.11; Si 3.20 -0.68 -8.09; Si -3.20 -0.68 8.09; Si 3.21 -0.68 8.09; Si -3.21 -0.68 -8.09; Si 0.00 3.43 -8.10; Si 0.00 3.43 8.10; Si 6.40 0.95 -6.09; Si -6.40 0.95 6.09; Si 6.41 0.95 6.09; Si -6.41 0.95 -6.09; Si 3.20 3.43 -8.11; Si -3.20 3.43 8.11; Si 3.20 3.43 8.11; Si -3.21 3.43 -8.11; Mo 0.00 -4.81 8.10; Mo 0.00 -4.81 -8.10; Mo 4.80 1.38 -8.10; Mo -4.80 1.38 8.10; Mo 4.81 1.38 8.10; Mo -4.81 1.38 -8.10; Si -1.60 -0.28 10.11; Si 1.60 -0.28 -10.11; Si -1.61 -0.28 -10.11; Si 1.61 -0.28 10.11; Si 0.00 1.80 10.11; Si 0.00 1.80 -10.11; Si 6.40 -0.68 -8.08; Si -6.40 -0.68 8.08; Si 6.41 -0.68 8.08; Si -6.41 -0.68 -8.08; Mo 0.01 -2.34 10.11; Mo -0.01 -2.34 -10.11; Si -3.20 1.80 10.11; Si 3.20 1.80 -10.11; Si -3.21 1.80 -10.11; Si 3.21 1.80 10.11; Mo 3.19 -2.34 -10.11; Mo -3.20 -2.34 10.11; Mo 3.21 -2.34 10.11; Mo -3.21 -2.34 -10.11; Mo 1.59 3.85 -10.11; Mo -1.59 3.85 10.11; Mo 1.61 3.85 10.11; Mo -1.61 3.85 -10.11; Si -1.60 -4.40 10.11; Si 1.60 -4.40 -10.11; Si -1.60 -4.40 -10.11; Si 1.60 -4.40 10.11; Si 4.80 -0.28 -10.11; Si -4.80 -0.28 10.11; Si 4.81 -0.28 10.11; Si -4.81 -0.28 -10.11; Si 0.00 5.91 -10.11; Si 0.00 5.91 10.11; Mo 0.00 0.14 12.12; Si -1.60 -1.87 12.12; Si 1.60 -1.87 12.12; Si -1.60 2.16 12.12; Si 1.60 2.16 12.12; Mo -3.20 0.14 12.12; Mo 3.20 0.14 12.12; Si 0.00 -4.03 12.12; Si 0.00 4.33 12.12; Si -4.80 -1.87 12.12; Si 4.80 -1.87 12.12; Si -4.80 2.16 12.12; Si 4.80 2.16 12.12; Mo -6.40 0.14 12.12; Mo 6.40 0.14 12.12"}, "run_times": ["relaxations with the learned potential PET-MAD, which propose the guest's sites, 4 runs (81 to 180 atoms): 160 to 348 s each on 16 vCPUs (AMD EPYC).", "r²SCAN relaxation, 15 runs (81 to 181 atoms): 65 to 1,835 s each on 8 vCPUs (AMD EPYC, Intel Xeon).", "r²SCAN single point, with a search for lower electronic states, in the DFT code, 4 runs (81 to 82 atoms): 230 to 358 s each on 8 vCPUs (AMD EPYC).", "PBEsol stresses of the perfect crystal, for its lattice, in the DFT code (3 atoms): 20 s on 16 vCPUs (AMD EPYC).", "PBEsol single point, with a search for lower electronic states, in the DFT code, 4 runs (81 to 82 atoms): 78 to 132 s each on 8 vCPUs (AMD EPYC).", "RPBE stresses of the perfect crystal, for its lattice, in the DFT code (3 atoms): 19 s on 16 vCPUs (AMD EPYC).", "RPBE single point, with a search for lower electronic states, in the DFT code, 4 runs (81 to 82 atoms): 99 to 111 s each on 8 vCPUs (AMD EPYC).", "r²SCAN single point, with a search for lower electronic states, in the DFT code, 2 runs (180 atoms): 28 to 52 s each on one H200.", "r²SCAN single point, with a search for lower electronic states, in the DFT code, 5 runs (181 atoms): 530 to 1,031 s each on 16 vCPUs (AMD EPYC, Intel Xeon).", "PBEsol single point, with a search for lower electronic states, in the DFT code (181 atoms): 376 s on 16 vCPUs (Intel Xeon).", "PBEsol single point, with a search for lower electronic states, in the DFT code, 2 runs (180 atoms): 15 to 28 s each on one H200.", "RPBE single point, with a search for lower electronic states, in the DFT code (181 atoms): 296 s on 16 vCPUs (AMD EPYC).", "RPBE single point, with a search for lower electronic states, in the DFT code, 2 runs (180 atoms): 19 to 22 s each on one H200.", "r²SCAN single point, with a search for lower electronic states, in the DFT code, 5 runs (181 to 433 atoms): 54 to 69 s each on one H100.", "PBEsol single point, with a search for lower electronic states, in the DFT code, 4 runs (181 to 433 atoms): 22 to 35 s each on one H100.", "RPBE single point, with a search for lower electronic states, in the DFT code, 4 runs (181 to 433 atoms): 20 to 32 s each on one H100.", "rev-vdW-DF2 stresses of the perfect crystal, for its lattice, in the DFT code (3 atoms): 36 s on 16 vCPUs (Intel Xeon).", "rev-vdW-DF2 single point, with a search for lower electronic states, in the DFT code, 2 runs (81 to 82 atoms): 112 to 179 s each on 8 vCPUs (AMD EPYC, Intel Xeon).", "r²SCAN relaxation (433 atoms): 22 s on one H100.", "rev-vdW-DF2 single point, with a search for lower electronic states, in the DFT code, 2 runs (432 to 433 atoms): 22 to 34 s each on one H100."]}